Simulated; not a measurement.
{"material": "amorphous Hf₅₇Ta₂₉Zr₁₄ oxide", "nominal_atomic_percent": {"Hf": 18.12, "O": 68.2, "Ta": 9.22, "Zr": 4.45}, "how_its_cells_were_made": "The learned potential PET-MAD-S 1.6 cooled 6 melts of about 100 atoms (starting temperature 4300 to 4500 K) at 95 to 98 K/ps, with its pressure corrected to DFT's, to 45% of their starting temperature, and then to 300 K in a few ps. VASP, in r²SCAN+rVV10 without spin, then relaxed each glass's atoms and volume at 0 K. Springs kept the hot anions from pairing. So fast a quench leaves more disorder than a real glass has, and the composition may really crystallise or unmix.", "cell": "Number 1 of 6. One cell's values scatter about the glass's.", "atoms_in_the_cell": {"Hf": 18, "O": 69, "Ta": 10, "Zr": 4}, "structure": {"method": "A learned potential's quench, last relaxed in r²SCAN+rVV10 by our DFT code.", "cubic_cell_side_angstrom": 10.689, "positions_angstrom": {"Hf": [[6.99, 1.61, 9.22], [8.58, 5.47, 4.78], [2.55, 1.88, 9.81], [10.02, 5.09, 7.75], [7.25, 7.96, 7.91], [2.82, 4.18, 3.45], [8.69, 0.62, 2.95], [6.14, 9.19, 0.18], [5.41, 4.84, 9.73], [5.28, 2.02, 1.33], [9.55, 9.85, 0.01], [1.37, 6.82, 5.69], [4.05, 0.64, 7.15], [0.58, 4.2, 0.14], [0.38, 10.04, 4.84], [8.11, 8.15, 2.84], [4.17, 7.54, 7.82], [0.96, 1.56, 2.18]], "O": [[4.37, 3.05, 10.49], [8.89, 0.75, 9.71], [3.64, 9.32, 6.75], [10.19, 6.04, 5.82], [4.15, 8.92, 0.81], [0.35, 3.01, 6.69], [1.45, 6.09, 0.99], [3.26, 6.5, 6.38], [4.87, 0.29, 2.79], [5.87, 0.47, 0.05], [8.54, 4.2, 6.58], [9.28, 9.49, 3.84], [6.1, 3.39, 5.5], [7.2, 6.35, 3.41], [0.85, 2.14, 0.16], [9.86, 0.12, 6.51], [3.6, 5.98, 9.13], [7.04, 6.02, 5.9], [8.27, 8.7, 6.35], [8.03, 1.64, 7.4], [0.13, 9.1, 9.32], [6.41, 7.79, 1.61], [6.62, 8.91, 4.06], [5.68, 0.07, 5.82], [9.5, 2.24, 1.82], [0.93, 8.64, 6.59], [2.64, 4.1, 5.56], [6.22, 4.28, 1.89], [1.7, 0.37, 6.24], [4.54, 6.1, 0.65], [8.02, 8.38, 9.97], [3.07, 0.06, 8.89], [10.52, 5.87, 9.72], [5.34, 1.51, 8.22], [6.97, 3.74, 8.74], [1.89, 8.44, 1.65], [6.0, 6.18, 8.18], [7.94, 9.88, 1.51], [2.02, 3.91, 9.47], [4.78, 4.17, 7.75], [1.85, 10.61, 3.33], [9.33, 4.87, 0.98], [3.79, 8.75, 3.78], [9.68, 7.72, 1.11], [8.63, 6.49, 8.39], [5.48, 8.41, 9.18], [3.82, 1.65, 5.38], [10.4, 1.08, 3.95], [1.49, 5.86, 3.71], [4.37, 2.88, 3.02], [2.56, 8.25, 9.02], [7.14, 5.77, 10.6], [9.61, 6.77, 3.36], [2.8, 2.37, 7.64], [1.73, 2.47, 3.93], [6.95, 1.9, 2.62], [5.7, 7.97, 6.46], [1.61, 3.69, 1.88], [10.5, 10.63, 1.51], [4.25, 5.73, 3.37], [9.94, 3.51, 9.11], [2.92, 0.91, 1.11], [7.09, 2.7, 0.29], [7.66, 0.85, 4.72], [1.19, 5.75, 7.49], [0.84, 0.78, 8.71], [7.13, 10.09, 8.1], [0.98, 8.22, 4.1], [8.46, 3.94, 3.56]], "Ta": [[1.86, 2.26, 5.79], [1.49, 9.68, 8.16], [0.65, 7.13, 2.51], [5.68, 6.02, 2.27], [8.85, 6.52, 10.39], [6.59, 4.52, 6.96], [3.32, 9.97, 2.29], [8.14, 3.54, 1.75], [7.97, 10.57, 6.41], [5.12, 9.07, 5.08]], "Zr": [[5.67, 1.82, 4.42], [2.93, 7.28, 0.13], [9.96, 1.81, 8.06], [2.85, 4.57, 7.66]]}}, "density": {"method": "The volume that VASP's r²SCAN+rVV10 gave after the learned potential's quench.", "known_error": "It was 4% from the measured density (root mean square) in 45 oxide glasses and dense films.", "g_per_cm3": 8.83}, "thermal_conductivity": {"method": "Calculated by the harmonic theory of Allen and Feldman, in r²SCAN+rVV10 without spin, by our plane-wave PAW DFT code. That relaxed the cell's atoms again at its volume, to 0.003 eV/Å, and found its force constants by perturbation theory, at 500 eV and Γ. They were interpolated to 4×4×4 wavevectors, with the long-ranged forces of the Born charges. A mode's diffusivity sums its couplings to the others by the heat flux, and we gave that sum's delta function a Gaussian's standard deviation of 1.1 meV, which is four spacings of the lower half of the modes. The modes have Bose–Einstein statistics, and the structure is frozen at every temperature. Anharmonicity, the long free paths of sound waves, any electrons' heat and a film's interfaces are left out.", "known_error": "It usually reads low, and it failed its check on films. For about 55 bulk oxide glasses at room temperature, it gave a median 0.8 of the measured value, and 0.65 to 1.1 for eight in ten. About a quarter of those were measured as diffusivities, which we multiplied by our own heat capacities. For 19 oxide and nitride films the median was 0.8 too, but that range was 0.5 to 1.6, and it predicted the changes between one laboratory's films no better than assuming none. In–Zn and In–Ga–Zn oxides read 0.45 to 0.75, and no oxide of Hf or Zr could be checked. Other temperatures are nearly unchecked, and the cold values can be much lower still, as Si₃N₄'s was at 100 K.", "at_300_k_w_per_m_k": 0.882, "along_x_y_and_z_at_300_k_w_per_m_k": [0.886, 0.869, 0.891], "by_temperature_w_per_m_k": {"100 K": 0.417, "150 K": 0.583, "200 K": 0.713, "250 K": 0.811, "300 K": 0.882, "400 K": 0.973, "500 K": 1.02, "600 K": 1.06}}, "dielectric_response": {"method": "Perturbation theory in r²SCAN+rVV10 by our DFT code, on a shifted 2×2×2 mesh, with the ions' part from the harmonic modes at Γ. One soft mode can dominate that part in a cell.", "known_error": "These weren't themselves checked against measurements. In 356 oxide cells both constants were a median 2% above those of a method in VASP, whose static constant erred by about 25% against measured oxides. That one was 1.6 to 1.8 times too high for five of nine films with much La or Zr, and only 0.4 to 0.6 of the four highest measured constants, those of Nb₂O₅, SrTa₂O₆, LaLuO₃ and a bismuth borate.", "electronic_dielectric_constant": 4.64, "static_dielectric_constant": 20.3, "mean_born_charges_e": {"Hf": 5.18, "O": -2.53, "Ta": 5.97, "Zr": 5.32}}, "run_times": ["r²SCAN+rVV10 relaxation, perturbation theory with a field and Allen–Feldman sums in our DFT code (101 atoms): 794 s on 16 vCPUs (AMD EPYC)."]}